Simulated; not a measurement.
{"formula": "Sr4Ta2O9", "space_group": "P6_3/m", "property": "point defect", "of": {"defect": "Sr vacancy", "site": ["Sr", "4f", "1/3", "2/3", 0.1375]}, "method": {"name": "r²SCAN supercell at one k-point, searched from several starting structures in PBEsol, corrected for its size, and set against HSE06's band edges", "program": "VASP 6.6.1, with our DFT code for the band edges and the permittivity, and pydefect 0.10.1 for the correction"}, "notes": ["The band edges are HSE06's, by our DFT code, 5.9 eV apart. Aligned by the mean electrostatic potential, HSE06's valence-band top lies 0.75 eV below r²SCAN's, and its conduction-band bottom 0.26 eV above r²SCAN's, whose gap is 4.88 eV with the supercell's settings. These values leave out spin–orbit coupling, which narrows the ground state's gap by 0.03 eV. Unless it is said below, a deep level stays put while those edges move, so its depth changes by that edge's shift.", "Only the nearest neighbours are listed, so longer bonds may be left out.", "The remaining notes are on the crystal's structure and ground state.", "In a wide-gap oxide of Ti, V, Nb, Ta, Mo or W, the gap in r²SCAN is typically 0 to 15% below the measured edge of absorption, by our tests."], "caution": "Some of these results are doubtful; see the notes after them.", "values": {"stable_charges": null, "transition_levels": null, "formation_energy_with_fermi_level_at_valence_band_top_eV": null, "formation_energy_with_fermi_level_in_mid_gap_eV": null}, "structure": {"cell": {"a": 5.885, "c": 15.69}, "sites": [["Sr", "2a", 0, 0, 0.25], ["Sr", "2b", 0, 0, 0], ["Sr", "4f", "1/3", "2/3", 0.1375], ["Ta", "4f", "1/3", "2/3", 0.6548], ["O", "6h", 0.4495, 0.04, 0.25], ["O", "12i", 0.0823, 0.3506, 0.6029]], "relaxed_in": "r²SCAN", "starting_structure": "a calculated one from the Alexandria database"}, "ground_state": {"method": "r²SCAN", "program": "our DFT code", "energy_above_hull_meV_per_atom": 7, "magnetic_order": "none"}, "notes_on_the_results": {"notes": ["Charges from +2 to −2 were calculated, in a supercell of 90 atoms whose images lie 10.2 Å apart. There, at one mean-value k-point, away from Γ, VASP relaxed 31 defect structures with PBEsol, and then, with r²SCAN, the best at each charge that the defect held. A relaxation stops, often at its first step in the second functional, once it is predicted to gain under 4 meV more in the first or 8 meV in the second, and that gain is counted. One that runs out of steps may have up to 50 meV left. The size correction (after Kumagai and Oba) uses a static permittivity of 15 to 24 by axis. Of three sites it is on the one that is lowest at a charge of −2, by 0.34 and 1.28 eV in PBEsol. Its other charges were started only there, and on another site its levels may differ.", "The defect's levels aren't settled, since at a charge of +2 the whole cell rearranged. Started from the same rearrangement, the perfect supercell gains nothing that matters in PBEsol, so the rearrangement is the defect's own, and reaches too far for this cell.", "The study goes on without counting those runs of the defect, so none of the numbers below is settled. As the Fermi level rises through the gap, the defect's charge goes from +2 to 0, then −1, then −2. (+2/0) isn't settled: at a charge of +1, its electron might trap itself in so polar a crystal, and no distortion that would trap it was calculated. Whatever that state's energy, the charges +2 and 0 cross 0.72 eV above the valence-band top and 5.17 eV below the conduction-band bottom. The charge of 0 may not be stable at all, since the state at a charge of +1 may lie lower. (0/−1) isn't settled: it comes out 1.08 eV above the valence-band top and 4.81 eV below the conduction-band bottom, but would move towards the trapped hole's level by as much as that one is too deep. The crossing (0/−2) doesn't depend on that, and lies 1.42 eV above the valence-band top. (−1/−2) lies 1.77 eV above the valence-band top and 4.12 eV below the conduction-band bottom: its hole traps itself on a pair of O that were 2.62 Å apart. That comes from the closed shell's own orbital, counted from the band edge, which avoids the self-interaction that spreads such a carrier. This level moves with that edge, so HSE06's shift is no part of its depth.", "At a charge of −2, its 6 nearest O (at first 2.46 to 2.63 Å away) move about 0.2 Å outwards. At a charge of 0, one O atom nearby moves 1.1 Å, and then has 1 O at 1.52 Å, while one other O atom moves 0.6 Å. At a charge of +2, one O atom nearby moves 1.3 Å, and then has 1 O at 1.51 Å, while 3 other O atoms move 0.7 to 1.1 Å, and 4 atoms have between them formed 2 O–O bonds of 1.51 Å. At a charge of −1 the defect has the trapped hole. It is shared by two O, which close from 2.62 to 2.30 Å and hold 45% of its orbital each.", "Formation energy, not settled: 0.71 eV with the Fermi level in mid-gap (2.32 eV at the valence-band top and −5.18 eV at the conduction-band bottom), under the conditions of growth that favour the defect most, with a chemical potential, counted from the element at 0 K, of −4.96 eV for Sr, in equilibrium with O₂ gas at 1000 K and 1 bar, solid Sr₆Ta₂O₁₁ (structure by analogy) and solid Sr₅Ta₄O₁₅ from the Materials Project. Under the conditions that favour it least, it costs 3.86 eV more. Where the energy is below zero, the defect would form until it had moved the Fermi level.", "At a charge of −1 the defect can capture an electron from the conduction-band bottom, which frees 4.12 eV. Its luminescence isn't settled, since its levels aren't, so these numbers are only for information. The atoms then move, by 4.3 amu^½ Å in mass-weighted distance, and give 1.41 eV to phonons, so the emission peaks at 2.72 eV. Of that relaxation, 0.33 eV is the correction for the cell's size, mostly for the ions' polarisation beyond it. The motion and its forces are only those within the cell. By the forces that set off that motion, the phonons' mean energy is 54 meV, and so the Huang–Rhys factor is 26. That makes the band 0.65 eV wide at half its height in the cold, and 0.73 eV at 300 K. The two states' parabolas cross 1.3 eV up, which is the classical barrier to capture without light. Any error in HSE06's gap passes into these energies.", "At a charge of +2 and 0 at least one starting structure didn't settle, or rearranged the whole cell, and is left out. At a charge of 0 or above, the vacancy's holes can bond the anions around it in many ways. So further starting structures brought those anions together, or moved one towards the empty site. The most promising new structures, if any, were also relaxed in r²SCAN, and count where it finds them clearly lower. A still lower one isn't ruled out.", "These further numbers aren't settled. Another state at a charge of +2 isn't counted, since the whole cell rearranged. If it is counted, then by r²SCAN's own states, at +2, 0, −1 and −2, without the trapped one, (+2/0) lies 0.96 eV above the valence-band top. With a calculated band mass of 1 free-electron masses, a hydrogen-like model would bind the electron at a charge of +1 by roughly 0.17 eV.", "The remaining notes are on the crystal's structure and ground state.", "The crystal lies 7 meV per atom above another structure of this formula, one from Alexandria in space group P2_1/c."], "on_the_method": {"known_error": "This sort of defect wasn't checked systematically, but donors' levels deeper than 0.1 eV were 0.4 eV from measured ones on average, and anion vacancies' 0.6 eV; formation energies were 0.5 eV off for Schottky and Frenkel pairs, nearly all in halides, and a like calculation of neutral oxygen vacancies was 0.8 eV off."}}, "run_times": {"this_property": ["Our DFT code, HSE06 single point with band energies (30 atoms, 32 k-points, bands at 2 k-points): 2.7 min on 16 vCPUs (AMD EPYC).", "Our DFT code, r²SCAN single point with band energies (30 atoms, 50 k-points, bands at 4 k-points): 17 s on 4 vCPUs (AMD EPYC).", "Our DFT code, r²SCAN DFPT Γ-point phonons, permittivity and Born charges with their ground state (30 atoms, 32 k-points, further k-points of its own for the field's response): 62 s on 16 vCPUs (AMD EPYC).", "pydefect, finite-size charge corrections, 35 runs: 2 to 6 s each on 4 vCPUs, summing to 91 s.", "Its runs, timed or not, include those on the perfect crystal, and any on an element, but not those behind its hull of competing phases."]}}